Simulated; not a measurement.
{"formula": "C14H13Cl2NO2S", "space_group": "P-1", "property": "spin–orbit splittings at the band edges", "method": {"name": "r²SCAN with spin–orbit coupling", "program": "dft", "known_error": "In our tests on 11 semiconductors with no atom heavier than tellurium, r²SCAN's split-off energies were typically 5% under the measured ones (in Carrier and Wei, arXiv:cond-mat/0403409), while its gaps are usually too narrow, and its spin splittings have had only one test against measurement (Sakano et al., arXiv:1205.3005)."}, "notes": ["The bands, and so the gap, were made self-consistent with spin–orbit coupling, with no atom moved.", "The crystal has an inversion, which with time reversal keeps every level twofold, so no band's spins are split.", "Coordinates of k are in the reciprocal axes of the conventional cell.", "The remaining notes are on the crystal's structure and ground state.", "In a crystal of molecules, the gap in r²SCAN+rVV10 was typically 35 to 45% narrower than by G₀W₀ in our tests."], "structure": {"cell": {"a": 8.069, "b": 8.228, "c": 10.402, "alpha": 86.15, "beta": 88.26, "gamma": 85.66}, "sites": [["C", "2i", 0.0281, 0.2822, 0.0947], ["C", "2i", 0.0639, 0.0316, 0.8339], ["C", "2i", 0.1008, 0.0055, 0.1669], ["C", "2i", 0.1491, 0.1606, 0.1305], ["C", "2i", 0.1393, 0.7488, 0.9046], ["C", "2i", 0.1846, 0.6778, 0.5786], ["C", "2i", 0.183, 0.9073, 0.8688], ["C", "2i", 0.2392, 0.173, 0.5434], ["C", "2i", 0.2879, 0.369, 0.3529], ["C", "2i", 0.3659, 0.6608, 0.6096], ["C", "2i", 0.3521, 0.2681, 0.4554], ["C", "2i", 0.3935, 0.4478, 0.2668], ["C", "2i", 0.4351, 0.5676, 0.7159], ["C", "2i", 0.4767, 0.7424, 0.5273], ["H", "2i", 0.0634, 0.4039, 0.0659], ["H", "2i", 0.0991, 0.1544, 0.8098], ["H", "2i", 0.1091, 0.7386, 0.6527], ["H", "2i", 0.1363, 0.5586, 0.5708], ["H", "2i", 0.1675, 0.7489, 0.4872], ["H", "2i", 0.1462, 0.2545, 0.5902], ["H", "2i", 0.155, 0.3832, 0.3383], ["H", "2i", 0.2787, 0.1857, 0.1277], ["H", "2i", 0.1718, 0.0909, 0.4889], ["H", "2i", 0.3081, 0.1001, 0.6182], ["H", "2i", 0.3637, 0.6592, 0.9817], ["H", "2i", 0.3433, 0.5202, 0.1844], ["H", "2i", 0.4263, 0.8174, 0.4457], ["O", "2i", 0.1633, 0.4262, 0.7923], ["O", "2i", 0.4215, 0.361, 0.9166], ["N", "2i", 0.2596, 0.6217, 0.9421], ["S", "2i", 0.3145, 0.4765, 0.8416], ["Cl", "2i", 0.2507, 0.8511, 0.2112], ["Cl", "2i", 0.3882, 0.9532, 0.8694]], "relaxed_in": "r²SCAN+rVV10", "starting_structure": "a measured one from the Crystallography Open Database"}, "values": {"r²SCAN_gap_without_the_coupling_eV": 3.72, "r²SCAN_gap_with_the_coupling_eV": 3.72, "valence_top_at": "zone-boundary point k = (0.5, 0, 0.5)", "conduction_bottom_at": "zone-boundary point k = (0.5, 0, 0)", "valence_spin_splitting_meV": 0, "valence_spin_splitting_coefficient_α_eV_Å": 0, "conduction_spin_splitting_meV": 0, "conduction_spin_splitting_coefficient_α_eV_Å": 0}, "ground_state": {"method": "r²SCAN+rVV10", "program": "dft", "energy_above_hull_meV_per_atom": 249, "magnetic_order": "none"}, "notes_on_the_results": {"notes": ["Without the coupling, neither edge is a threefold level that lies clear of the other bands, so no split-off energy is given.", "The remaining notes are on the crystal's structure and ground state.", "Its volume ends 7% smaller than in the measured structure from which it began. The calculation leaves out thermal and zero-point expansion."]}, "run_times": {"this_property": ["r²SCAN single point, 2 runs (66 atoms): 17 s (18 k-points) and 29 s (64 k-points) on 16 vCPUs.", "r²SCAN single point with band energies, 2 runs (66 atoms, 18 k-points): 16 s (bands at 16 k-points) and 22 s (bands at 64 k-points) on 16 vCPUs (AMD EPYC).", "r²SCAN+SOC single point with band energies (66 atoms, 18 k-points, with a search for the band edges over many further k-points): 53 s on 16 vCPUs (Intel Xeon).", "Together these used 37 vCPU-minutes."]}}